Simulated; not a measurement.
{"formula": "PdBi2", "space_group": "I4/mmm", "property": "relaxed structure and formation energy", "method": {"name": "r²SCAN+rVV10", "program": "dft", "known_error": "On layered crystals in our tests, it missed measured formation enthalpies by 0.08 eV per atom and volumes by 1.9% on average. Its competing phases and elements may have used one too. Put on one zero, their energies agreed within 0.13 meV per atom in nine of ten, but about one magnetic run in fifty ended in another state."}, "notes": ["A learned potential took the relaxation's first steps, and DFT finished it. No distortion of lower symmetry was looked for, except any that an order of spins or orbitals brings, so the crystal may be unstable against one.", "The values with spin–orbit coupling rest on a further run, with no atom moved. All the others leave it out. In our tests on four compounds of Pb, formation energies lay 0.12 eV per atom below measured enthalpies on average without the coupling, and 0.03 below with it.", "The hull is built from a list of measured and predicted phases of these elements, in the same method. Most of those were relaxed by a learned potential and then loosely by DFT, which in a few left the potential's cell as it was.", "In our tests the cohesive energies of 22 transition metals missed by 0.4 eV per atom on average, and a compound carries its elements' errors in proportion.", "Without spin–orbit coupling, which lowers free atoms of Tl, Pb, Bi and Po, the cohesive energy is too high.", "The states at the Fermi level are averaged over about 0.1 eV.", "A real form can lie above another if it is made at high pressure or temperature. DFT can also misrank two forms, as r²SCAN puts rutile above anatase, and hcp Co above bcc."], "values": {"formation_energy_eV_per_atom": -0.173, "energy_above_hull_meV_per_atom": 49, "cohesive_energy_eV_per_atom": 3.35, "band_gap_eV": 0.0, "states_at_fermi_level_per_eV_per_atom": 0.42, "unenhanced_sommerfeld_coefficient_mJ_per_K2_per_mol_of_atoms": 0.98, "density_g_per_cm3": 11.79, "volume_Å3_per_atom": 24.61, "magnetic_order": "none", "formation_energy_with_spin_orbit_eV_per_atom": -0.139, "band_gap_with_spin_orbit_eV": 0.0, "states_at_fermi_level_with_spin_orbit_per_eV_per_atom": 0.5, "dimensions_of_bonding": 2, "is_polar": false, "nearest_neighbours_Å": {"Pd–Bi": 2.96}, "neighbours": {"Pd": "8 Bi at 2.96 Å and 4 Pd at 3.37 Å [distorted cuboctahedron]", "Bi": "4 Pd at 2.96 Å and 4 Bi at 3.37 Å"}, "lowest_mixture_of_other_formulas": [{"formula": "PdBi", "space_group": "P6_3/mmc", "share_of_atoms": 0.667, "formation_energy_eV_per_atom": -0.306, "structure_is_from": "the Materials Project"}, {"formula": "Bi", "share_of_atoms": 0.333}], "energy_above_that_mixture_meV_per_atom": 31}, "measured": ["Measured at an unlisted temperature: a = 3.362 Å and c = 12.983 Å (Soviet Journal of Experimental and Theoretical Physics 5, 1064, 1957; COD 9012857). The relaxed volume is 0.6% larger. In the measured cell, the relaxed fractional coordinates put every atom within 0.03 Å of its measured place.", "The measured Debye temperature is 138 K, from the low-temperature heat capacity, on a single crystal (Correa et al., arXiv:2204.02327, 2022).", "The measured superconducting critical temperature is 5.4 K, by resistivity and magnetisation, on a single crystal (Zhao et al., arXiv:1506.05824, 2015).", "The measured Sommerfeld coefficient is 7.37 mJ/K² per mole of formula units, at a low temperature, by relaxation calorimetry, on a single crystal (Correa et al., arXiv:2204.02327, 2022).", "Measured: Sommerfeld coefficient 2.46 mJ/(K² mol of atoms) (at a low temperature, by relaxation calorimetry, on a single crystal).", "Measured: Sommerfeld coefficient 2.52 mJ/(K²·mol of atoms) (β, single crystal, specific heat).", "Measured: band gap 0 eV (β, a metal, no gap).", "Measured: density 11.87 g/cm³ (β, X-ray density).", "Measured: volume 24.46 Å³/atom (diffraction)."], "structure": {"cell": {"a": 3.366, "c": 13.033}, "sites": [["Pd", "2a", 0, 0, 0], ["Bi", "4e", 0, 0, 0.3652]], "relaxed_in": "r²SCAN+rVV10", "before_relaxation": {"source": "a measured one from the Crystallography Open Database", "space_group": "I4/mmm", "cell": {"a": 3.362, "c": 12.983}, "sites": [["Pd", "2a", 0, 0, 0], ["Bi", "4e", 0, 0, 0.363]]}}, "notes_on_the_results": {"notes": ["The strongest bonds, judged by their lengths, form layers, and the shortest contact between those is Bi–Bi at 3.83 Å.", "The formation energy is relative to fcc Pd (ferromagnetic in r²SCAN+rVV10, unlike the real metal; the moments lower it by about 10 meV per atom) and rhombohedral Bi.", "The crystal lies 49 meV per atom above another structure of this formula, one from Alexandria in space group Fm-3m. That structure has a formation energy of −0.222 eV per atom and 26.0 Å³ per atom, and is listed with 3 atoms in its primitive cell. On its own mesh of k-points, that structure's gap is zero in r²SCAN+rVV10.", "The relaxed crystal is itself among the listed phases, one from the Materials Project, and the Materials Project or the COD lists a sample in its space group.", "No lower state came from starting with parallel spins."]}, "run_times": {"relaxation_and_ground_state": ["r²SCAN+rVV10 single point, 4 runs (3 atoms): from 3 s to 8 s (both of those: 512 k-points, spin-polarised, light settings) on 4 vCPUs (AMD EPYC), summing to 26 s.", "r²SCAN+rVV10 relaxation (3 atoms, 512 k-points, 6 steps): 12 s on 4 vCPUs (AMD EPYC).", "r²SCAN+rVV10 relaxation (3 atoms, 3,087 k-points, 5 steps): 9 s on 16 vCPUs (AMD EPYC).", "r²SCAN+rVV10 single point with band energies (3 atoms, 576 k-points, bands at 283 k-points): 6 s on 4 vCPUs (AMD EPYC).", "r²SCAN+rVV10 single point with density of states (3 atoms, 1,728 k-points): 6 s on 4 vCPUs (AMD EPYC).", "r²SCAN+rVV10+SOC single point with density of states (3 atoms, 1,728 k-points): 7 s on 16 vCPUs (AMD EPYC).", "Together these used 7.6 vCPU-minutes."]}}